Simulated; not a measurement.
{"formula": "K2UGeO6", "space_group": "P4_2/m", "property": "Seebeck coefficient against doping and temperature", "of": {"carriers": "holes"}, "method": {"name": "Boltzmann equation at a constant relaxation time, on HSE06's bands with spin–orbit coupling, as our own script fitted them to its levels and r²SCAN's", "program": "The DFT code and BoltzTraP2 26.3.1", "known_error": "In our only tests with gaps over 1 eV in r²SCAN, on three oxides and TiCoSb, whose gaps reach 2.2 eV, it fell short of all 14 measured coefficients, typically by a third. Our checks add no k-points between the lines that a note describes, so a value can occasionally be off by several times what they show, above all where many bands cross near an edge, as in a supercell."}, "notes": ["Each mass is that of one parabolic band with as many holes and the same conductivity or Seebeck coefficient.", "The values without an axis are for grains of all orientations side by side.", "While one sign of carrier conducts, the coefficient depends on how the relaxation time changes with energy, and not on its length. The second set of values has scattering in proportion to the density of states, which in doped crystals missed measurements by more, nearly always falling short, and sometimes had the wrong sign.", "Doping only moves the Fermi level in the static crystal's bands, which is crude at 10²¹ per cm³. Phonon drag and polarons are left out, and whether the crystal can be so doped or so heated isn't calculated.", "The remaining notes are on the crystal's structure and ground state.", "Where empty 5f levels set the gap, that in r²SCAN can be far narrower than a hybrid functional's, and we haven't tested it against measurement.", "With spin–orbit coupling a gap in r²SCAN is usually too narrow, so it needn't be nearer the real one than the gap without."], "caution": "Some of these results are doubtful; see the notes after them.", "values": {"net_doping_per_cm3": [1e+18, 1e+19, 1e+20, 1e+21], "seebeck_coefficient_microvolt_per_K": {"300 K": [682, 483, 288, 111], "600 K": [755, 557, 359, 165], "900 K": [789, 590, 392, 194]}, "seebeck_coefficient_with_scattering_by_density_of_states_microvolt_per_K": {"300 K": [639, 440, 245, 66], "600 K": [716, 517, 320, 129], "900 K": [760, 562, 364, 169]}, "seebeck_coefficient_by_axis_microvolt_per_K": {"a": {"300 K": [681, 483, 287, 110], "600 K": [754, 555, 357, 163], "900 K": [785, 587, 388, 190]}, "c": {"300 K": [null, null, null, 122], "600 K": [770, 572, 374, 181], "900 K": [827, 629, 431, 239]}}, "conductivity_over_relaxation_time_1e18_per_ohm_m_s": {"300 K": [0.0055, 0.055, 0.54, 4.5], "600 K": [0.0039, 0.039, 0.38, 3.3], "900 K": [0.0029, 0.028, 0.28, 2.5]}, "conductivity_over_relaxation_time_by_axis_1e18_per_ohm_m_s": {"a": {"300 K": [0.0077, 0.076, 0.75, 6.2], "600 K": [0.0054, 0.053, 0.53, 4.6], "900 K": [0.0039, 0.039, 0.39, 3.5]}, "c": {"300 K": [null, null, null, 1.0], "600 K": [0.00087, 0.0087, 0.086, 0.78], "900 K": [0.00072, 0.0072, 0.072, 0.67]}}, "fermi_level_below_the_valence_band_top_eV": {"300 K": [-0.15, -0.09, -0.03, 0.06], "600 K": [-0.35, -0.23, -0.11, 0.02], "900 K": [-0.58, -0.4, -0.22, -0.03]}, "conductivity_mass_in_electron_masses": {"300 K": [5.1, 5.1, 5.3, 6.2], "600 K": [7.3, 7.3, 7.4, 8.5], "900 K": [9.9, 9.9, 10, 11]}, "seebeck_mass_in_electron_masses": {"300 K": [4.3, 4.3, 4.3, 4.1], "600 K": [3.8, 3.8, 3.8, 3.5], "900 K": [3.3, 3.3, 3.3, 3.0]}, "highest_power_factor_over_relaxation_time_1e10_W_per_m_K2_s": {"300 K": 6.3, "600 K": 9.2, "900 K": 9.6}, "doping_at_that_power_factor_per_cm3": {"300 K": 5e+20, "600 K": 8e+20, "900 K": 1e+21}, "seebeck_coefficient_at_that_power_factor_microvolt_per_K": {"300 K": 165, "600 K": 187, "900 K": 194}, "gap_of_these_bands_eV": 4.07}, "structure": {"cell": {"a": 5.772, "c": 9.747}, "sites": [["K", "2c", 0, 0.5, 0], ["K", "2e", 0, 0, 0.25], ["U", "2d", 0, 0.5, 0.5], ["Ge", "2f", 0.5, 0.5, 0.25], ["O", "4j", 0.2056, 0.1197, 0], ["O", "8k", 0.2657, 0.3852, 0.3447]], "relaxed_in": "r²SCAN", "starting_structure": "a calculated one from the Open Quantum Materials Database"}, "ground_state": {"method": "r²SCAN", "program": "dft", "energy_above_hull_meV_per_atom": 0, "magnetic_order": "none"}, "notes_on_the_results": {"notes": ["Those differ slightly, which adds to the error of any difference between the runs, and can by itself fail a check.", "The holes are so heavy that they may hop rather than move in bands, which the calculation assumes.", "The bands are r²SCAN's, corrected by a fit to HSE06's own levels at 36 k-points. Near the edges the fit misses a point that is left out of it by about 4 meV, on average.", "The bands have a gap of 4.07 eV, against a gap of 2.28 eV in r²SCAN with spin–orbit coupling. HSE06 places f bands only roughly, so these results would be unreliable if the narrow f bands of U lay near a band edge, which this calculation doesn't tell.", "Within 0.3 eV of their top, the valence bands have maxima at Γ (one valley) and at Z (one valley, 0.03 eV lower). Valleys with a barrier of under 15 meV between them count as one. Where two bands cross, the interpolation can make the crossing look like a valley.", "The sums count the calculated bands' states within 1.2 eV of the band edges, with BoltzTraP2's limit on the Fermi function's argument (fd._FD_XMAX) set to 60. For the second set, our script finds the mean squared velocity at each energy in bins of 0.005 meV, on up to eight randomly shifted k-meshes.", "BoltzTraP2 interpolated the bands from 180 k-points that symmetry leaves distinct, and misses further points near the edges by about 1 meV. The crystal's lattice planes lie up to 9.7 Å apart, so each k-point near a band edge was put on a line of 16 across the zone, at right angles to those planes. As a check, the sums were repeated with lines of half as many, and with a Fourier series that is smoother from one line to the next, each time with other random shifts. That changes the given tables of Seebeck coefficients and conductivities by 3% or less, with a coefficient's size taken as at least 86 μV/K and at most 500. Any that it changes by over 5%, or doesn't give, is null, as is an axis's coefficient wherever its conductivity is. So is any mass or power factor that rests on one, or itself changes by over 10%, or whose best doping isn't settled.", "The highest power factor is sought among the dopings of 10¹⁷ to 10²¹ per cm³ that give the coefficient the carriers' own sign, and leave the Fermi level within 0.5 eV of the gap. At 900 K it is still rising at one of those limits."]}, "run_times": {"this_property": ["r²SCAN+SOC single point with band energies, 3 runs (20 atoms, 36 k-points): from 15 s (bands at 6 k-points) to 26 s (bands at 46 k-points) on 16 vCPUs, summing to 60 s.", "Gaussian-process model of a hybrid's correction to the bands, 3 runs: 1 to 2 s each on 4 vCPUs (Intel Xeon), summing to 4 s.", "HSE06+SOC single point with band energies, 4 runs (20 atoms, 18 k-points, light settings): from 2.9 min (bands at 6 k-points) to 9.6 min (bands at 9 k-points) on 32 vCPUs, summing to 26 min.", "r²SCAN+SOC single point with band energies, 2 runs (20 atoms, 36 k-points, bands at 76 k-points): 2.6 to 5.7 min each on 16 vCPUs (Intel Xeon).", "BoltzTraP2, band interpolation and Boltzmann transport, 3 runs (20 atoms, 18 bands): from 13 s (100 irreducible k-points) to 22 s (180 irreducible k-points) on 4 vCPUs (AMD EPYC), summing to 50 s.", "BoltzTraP2, band interpolation and search for valleys (20 atoms, 18 bands, 34 irreducible k-points): 2 s on 4 vCPUs (AMD EPYC).", "Together these used 17 vCPU-hours."]}}